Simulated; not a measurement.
{"formula": "Os2OBr8", "space_group": "C2/m", "property": "relaxed structure and formation energy", "method": {"name": "r²SCAN+rVV10", "program": "dft", "known_error": "On crystals of molecules or chains in our tests, it missed measured formation enthalpies by 0.07 eV per atom and volumes by 3% on average. Its competing phases and elements may have used any of our builds. Put on one zero, their energies agreed within 0.13 meV per atom in nine of ten, but about one magnetic run in fifty ended in another state."}, "notes": ["The values with spin–orbit coupling rest on a further run, with no atom moved and the spins started along c. All the others leave it out.", "The hull is built from a list of measured and predicted phases of these elements, in the same method. Most of those were relaxed by a learned potential and then loosely by DFT, which in a few left the potential's cell as it was.", "In our tests the cohesive energies of 22 transition metals missed by 0.4 eV per atom on average, and a compound carries its elements' errors in proportion.", "A label such as Br1 counts that element's sites, in the structure's order.", "The formation energy is relative to hcp Os, O₂ molecules and solid Br₂.", "Our list of phases has no other structure of this formula, so none was compared.", "Its gap is called direct or indirect in the zone of the magnetic cell, which is twice as large as the crystal's primitive cell and folds its bands.", "Without a U, the gap in r²SCAN+rVV10 of a compound with moments on an open d shell can be several times too narrow.", "The magnetic orders were compared without spin–orbit coupling, which is strong on Os, and can change which is lowest.", "r²SCAN+rVV10 can choose the wrong magnetic order, or give one to a crystal that really has none."], "structure": {"cell": {"a": 8.222, "b": 11.223, "c": 6.823, "beta": 96.46}, "sites": [["Os", "4i", 0.0946, 0, 0.2545], ["O", "2a", 0, 0, 0], ["Br", "4i", 0.1917, 0, 0.6228], ["Br", "4i", 0.376, 0, 0.1875], ["Br", "8j", 0.0922, 0.2174, 0.2696]], "relaxed_in": "r²SCAN+rVV10", "before_relaxation": {"source": "a calculated one from the Alexandria database", "space_group": "C2/m", "cell": {"a": 8.885, "b": 12.045, "c": 6.92, "beta": 93.68}, "sites": [["Os", "4i", 0.0845, 0, 0.246], ["O", "2a", 0, 0, 0], ["Br", "4i", 0.1783, 0, 0.6066], ["Br", "4i", 0.3494, 0, 0.1702], ["Br", "8j", 0.0831, 0.2038, 0.2734]]}}, "values": {"formation_energy_eV_per_atom": -0.297, "energy_above_hull_meV_per_atom": 42, "cohesive_energy_eV_per_atom": 3.2, "band_gap_eV": 0.25, "gap_is_direct": false, "least_direct_gap_eV": 0.42, "density_g_per_cm3": 5.5, "volume_Å3_per_atom": 28.44, "magnetic_order": "antiferromagnetic", "kind_of_order_is_decided_in_this_method": true, "net_moment_μB_per_formula_unit": 0.0, "formation_energy_with_spin_orbit_eV_per_atom": -0.302, "band_gap_with_spin_orbit_eV": 0.28, "dimensions_of_bonding": 1, "is_polar": false, "nearest_neighbours_Å": {"Os–O": 1.82, "Os–Br": 2.41}, "neighbours": {"Os": "1 O at 1.82 Å and 5 Br at 2.41 to 2.59 Å [OsOBr₅ octahedron, angles 83 to 98°]", "O": "2 Os at 1.82 Å (180° apart)", "Br1": "2 Os at 2.55 and 2.59 Å (97° apart)", "Br2": "1 Os at 2.41 Å", "Br3": "1 Os at 2.44 Å"}, "shortest_distances_of_other_pairs_Å": {"Os–Os": 3.64}, "lowest_mixture_of_other_formulas": [{"formula": "OsBr5", "space_group": "P-1", "share_of_atoms": 0.545, "formation_energy_eV_per_atom": -0.213, "structure_is_from": "OQMD"}, {"formula": "OsOBr3", "space_group": "P4_2/mnm", "share_of_atoms": 0.455, "formation_energy_eV_per_atom": -0.49, "structure_is_by_analogy": true}], "energy_above_that_mixture_meV_per_atom": 42}, "notes_on_the_results": {"notes": ["DFT reaches this structure both by itself and after a learned potential has taken the relaxation's first steps. No distortion of lower symmetry was looked for, except any that an order of spins or orbitals brings, so the crystal may be unstable against one.", "Through its 1 O and 5 Br, Os shares an edge with 1 Os, and a corner with 1 Os (Os–O–Os 180°).", "The strongest bonds, judged by their lengths, form chains, and the shortest contact between those is Br–Br at 3.45 Å.", "Spin–orbit coupling changes the gap by at most a third, and on average narrows the direct gaps by under a third of the least one, so the bands are taken not to be inverted by it."]}, "run_times": {"relaxation_and_ground_state": ["The learned potential PET-MAD, first guess at the structure, which DFT may not use (11 atoms): 20 s on 4 vCPUs (Intel Xeon).", "r²SCAN+rVV10 single point, 5 runs (11 atoms): from 13 s (36 k-points, spin-polarised) to 17 s (24 k-points, spin-polarised) on 4 vCPUs (Intel Xeon), summing to 76 s.", "r²SCAN+rVV10 single point, 23 runs (spin-polarised): from 5 s (11 atoms, 80 k-points, light settings) to 28 s (22 atoms, 48 k-points, light settings) on 16 vCPUs, summing to 4.2 min.", "r²SCAN+rVV10 relaxation, 11 runs (spin-polarised): from 6 s (11 atoms, 48 k-points, 2 steps) to 42 s (22 atoms, 36 k-points, 8 steps) on 16 vCPUs, summing to 4.5 min.", "r²SCAN+rVV10 single point with band energies, 3 runs (22 atoms, spin-polarised): from 21 s (24 k-points, bands at 11 k-points) to 2.3 min (80 k-points, bands at 85 k-points) on 16 vCPUs, summing to 3.1 min.", "r²SCAN+rVV10+SOC single point with band energies, 2 runs (22 atoms, 24 k-points): 34 s (with a search for the band edges over many further k-points) and 1.9 min (bands at 11 k-points) on 16 vCPUs.", "Together these used 3.9 vCPU-hours."]}}